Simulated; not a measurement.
{"formula": "Be2(BO3)(OH)·H2O", "space_group": "P1", "property": "Bader charges", "method": {"name": "r²SCAN+rVV10, with Bader's analysis of the density", "program": "our DFT code", "known_error": "In our tests on over 100 crystals, our DFT code's and VASP's mean charges of an element differed by 0.01 e in the median, and by about 0.3 e at most, in perchlorates, where our DFT code's match a calculation with all the electrons."}, "notes": ["Sites are numbered by element in the order of the structure's list, and are given only where an element's atoms differ by 0.05 e or more.", "A Bader charge is not an oxidation state: in a salt it's usually smaller, and in an alloy it also counts how the atoms share the space.", "Our own script averages the atoms' charges, and gives any maximum of the density on a bond between two like atoms of a non-metal or metalloid to those atoms.", "The remaining notes are on the crystal's structure and ground state.", "The gap in r²SCAN+rVV10 is typically 20 to 30% too narrow, by our tests."], "values": {"mean_charges_e": {"Be": 1.76, "H": 0.64, "B": 2.43, "O": -1.57}, "charges_of_unlike_sites_e": {"H1": 0.66, "H2": 0.6, "H3": 0.65, "O1": -1.39, "O2": -1.69, "O3": -1.69, "O4": -1.69, "O5": -1.4}, "mean_basin_volumes_Å3": {"Be": 1.3, "H": 1.7, "B": 1.7, "O": 15.6}}, "structure": {"cell": {"a": 4.413, "b": 4.427, "c": 5.241, "alpha": 91.36, "beta": 91.08, "gamma": 119.84}, "sites": [["Be", "1a", 0, 0, 0], ["Be", "1a", 0.3391, 0.678, 0.2064], ["H", "1a", 0.1253, 0.8639, 0.6099], ["H", "1a", 0.2359, 0.4684, 0.583], ["H", "1a", 0.7478, 0.8681, 0.6072], ["B", "1a", 0.6704, 0.3404, 0.0981], ["O", "1a", 0.3456, 0.6987, 0.5123], ["O", "1a", 0.3617, 0.0321, 0.1011], ["O", "1a", 0.6708, 0.6499, 0.101], ["O", "1a", 0.9797, 0.3398, 0.0917], ["O", "1a", 0.9941, 0.9798, 0.6845]], "relaxed_in": "r²SCAN+rVV10", "starting_structure": "a calculated one from the Open Quantum Materials Database"}, "ground_state": {"method": "r²SCAN+rVV10", "program": "our DFT code", "energy_above_hull_meV_per_atom": 0, "magnetic_order": "none"}, "run_times": {"this_property": ["Our DFT code, r²SCAN+rVV10 single point with Bader charges (11 atoms, 504 k-points): 9 s on 16 vCPUs (AMD EPYC)."]}}